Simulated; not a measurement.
{"formula": "FeAu2F8", "space_group": "P2_1/c", "property": "phonon spectrum", "method": {"name": "harmonic phonons by finite displacements in r²SCAN+U", "program": "Our DFT code for the forces and phonopy 4.13 for the interpolation, with our own scripts for the force constants and sums", "known_error": "In our tests of r²SCAN, 11 of 136 crystals with a measured structure had an imaginary mode, and in 7 crystals whose lowest mode was at 20i to 73i cm⁻¹, VASP's lay within 9 cm⁻¹ of it."}, "notes": ["The force constants are from frozen waves at 8 distinct wavevectors, on a superlattice that is at least 10 Å across.", "The electrons are smeared by 0.15 eV, which weakens any anomaly that comes from the Fermi surface.", "The zone's boundary is listed only where a wave doubles the cell.", "r²SCAN can invent an imaginary mode in a magnetic metal: in our test it gave a stable ferromagnet (hcp Co) a large one, in two programs.", "The k-points can move a metal's low modes far: in our tests a denser mesh raised one by half in one metal, and made a large imaginary one real in another.", "A negative frequency is an imaginary one.", "Wavevectors q are in the reciprocal axes of the conventional cell.", "The values leave out spin–orbit coupling.", "The remaining notes are on the crystal's structure and ground state.", "r²SCAN+U can choose the wrong magnetic order, or give one to a crystal that really has none."], "caution": "Some of these results are doubtful; see the notes after them.", "values": {"has_imaginary_modes": true, "most_imaginary_frequency_cm-1": -126, "most_imaginary_at": "q = (1/2, 1/2, 1/2)", "highest_frequency_cm-1": 566, "optical_frequencies_at_gamma_cm-1": [-95, -88, -82, 29, 57, 61, 66, 71, 72, 73, 78, 92, 94, 95, 100, 119, 129, 135, 140, 153, 162, 163, 165, 168, 178, 183, 190, 194, 196, 197, 205, 212, 215, 226, 233, 240, 245, 251, 260, 264, 286, 292, 314, 328, 330, 334, 339, 356, 375, 379, 432, 434, 451, 458, 470, 484, 510, 520, 527, 541, 556, 558, 564], "frequencies_at_zone_boundary_cm-1": {"q = (1/2, 1/2, 1/2)": [-126, -126, 49, 49, 54, 54, 55, 55, 75, 75, 82, 82, 90, 90, 113, 113, 120, 120, 127, 127, 141, 141, 150, 150, 160, 160, 167, 167, 176, 176, 187, 187, 194, 194, 202, 202, 228, 228, 237, 237, 257, 257, 260, 260, 291, 291, 322, 322, 328, 328, 353, 353, 390, 390, 447, 447, 454, 454, 507, 507, 527, 527, 548, 548, 552, 552], "q = (0, 1/2, 0)": [-126, -126, 29, 29, 40, 40, 60, 60, 67, 67, 71, 71, 79, 79, 92, 92, 111, 111, 119, 119, 143, 143, 152, 152, 175, 175, 178, 178, 190, 190, 194, 194, 210, 210, 219, 219, 236, 236, 244, 244, 264, 264, 290, 290, 304, 304, 319, 319, 344, 344, 366, 366, 409, 409, 437, 437, 458, 458, 477, 477, 532, 532, 547, 547, 557, 557], "q = (1/2, 1/2, 0)": [-116, -116, 42, 42, 55, 55, 65, 65, 72, 72, 79, 79, 85, 85, 95, 95, 116, 116, 132, 132, 139, 139, 147, 147, 163, 163, 166, 166, 175, 175, 188, 188, 192, 192, 212, 212, 230, 230, 239, 239, 255, 255, 262, 262, 291, 291, 324, 324, 328, 328, 354, 354, 390, 390, 446, 446, 475, 475, 478, 478, 532, 532, 546, 546, 555, 555], "q = (0, 0, 1/2)": [-108, -108, 35, 35, 36, 36, 48, 48, 55, 55, 68, 68, 86, 86, 95, 95, 113, 113, 132, 132, 143, 143, 159, 159, 166, 166, 174, 174, 189, 189, 196, 196, 206, 206, 211, 211, 234, 234, 241, 241, 264, 264, 289, 289, 315, 315, 329, 329, 344, 344, 366, 366, 380, 380, 440, 440, 450, 450, 500, 500, 528, 528, 555, 555, 557, 557], "q = (0, 1/2, 1/2)": [-101, -101, 32, 32, 51, 51, 51, 51, 66, 66, 71, 71, 80, 80, 103, 103, 109, 109, 130, 130, 149, 149, 159, 159, 177, 177, 179, 179, 190, 190, 200, 200, 202, 202, 225, 225, 235, 235, 257, 257, 258, 258, 275, 275, 303, 303, 318, 318, 348, 348, 349, 349, 396, 396, 436, 436, 452, 452, 506, 506, 524, 524, 548, 548, 554, 554], "q = (1/2, 0, 1/2)": [-95, -95, 36, 36, 48, 48, 52, 52, 74, 74, 76, 76, 92, 92, 108, 108, 122, 122, 126, 126, 142, 142, 144, 144, 154, 154, 169, 169, 172, 172, 183, 183, 191, 191, 206, 206, 222, 222, 240, 240, 257, 257, 265, 265, 288, 288, 324, 324, 337, 337, 352, 352, 380, 380, 443, 443, 460, 460, 501, 501, 527, 527, 547, 547, 559, 559], "q = (1/2, 0, 0)": [-86, -86, -77, 35, 40, 41, 58, 61, 65, 69, 72, 77, 90, 91, 96, 103, 108, 120, 121, 127, 134, 139, 139, 160, 161, 162, 164, 168, 169, 174, 180, 189, 190, 199, 202, 224, 226, 236, 239, 248, 248, 252, 259, 267, 286, 287, 316, 331, 337, 339, 353, 356, 378, 384, 437, 454, 458, 469, 484, 507, 521, 528, 541, 556, 557, 563]}, "dispersion_cm-1": {"(ζ, 0, 0)": {"ζ = 0": [-95, -88, -82, 0, 0, 0, 29, 57, 61, 66, 71, 72, 73, 78, 92, 94, 95, 100, 119, 129, 135, 140, 153, 162, 163, 165, 168, 178, 183, 190, 194, 196, 197, 205, 212, 215, 226, 233, 240, 245, 251, 260, 264, 286, 292, 314, 328, 330, 334, 339, 356, 375, 379, 432, 434, 451, 458, 470, 484, 510, 520, 527, 541, 556, 558, 564], "ζ = 1/4*": [-116, -82, 15, 21, 38, 45, 48, 52, 58, 69, 72, 75, 87, 92, 97, 102, 114, 117, 128, 133, 134, 142, 152, 160, 162, 163, 165, 171, 177, 180, 189, 190, 195, 196, 205, 217, 228, 231, 239, 242, 257, 266, 268, 286, 289, 312, 323, 324, 336, 339, 354, 359, 374, 380, 442, 444, 449, 458, 499, 499, 526, 527, 546, 555, 562, 565], "ζ = 3/8*": [-133, -76, 32, 35, 45, 49, 53, 59, 67, 72, 73, 82, 91, 93, 94, 113, 115, 121, 123, 135, 138, 138, 144, 158, 159, 164, 165, 171, 173, 179, 180, 189, 194, 199, 207, 213, 229, 236, 237, 241, 253, 258, 266, 268, 286, 288, 318, 332, 332, 339, 351, 355, 377, 383, 439, 451, 452, 472, 481, 514, 518, 527, 542, 556, 558, 565], "ζ = 1/2": [-86, -86, -77, 35, 40, 41, 58, 61, 65, 69, 72, 77, 90, 91, 96, 103, 108, 120, 121, 127, 134, 139, 139, 160, 161, 162, 164, 168, 169, 174, 180, 189, 190, 199, 202, 224, 226, 236, 239, 248, 248, 252, 259, 267, 286, 287, 316, 331, 337, 339, 353, 356, 378, 384, 437, 454, 458, 469, 484, 507, 521, 528, 541, 556, 557, 563]}, "(0, ζ, 0)": {"ζ = 0": [-95, -88, -82, 0, 0, 0, 29, 57, 61, 66, 71, 72, 73, 78, 92, 94, 95, 100, 119, 129, 135, 140, 153, 162, 163, 165, 168, 178, 183, 190, 194, 196, 197, 205, 212, 215, 226, 233, 240, 245, 251, 260, 264, 286, 292, 314, 328, 330, 334, 339, 356, 375, 379, 432, 434, 451, 458, 470, 484, 510, 520, 527, 541, 556, 558, 564], "ζ = 1/4*": [-120, -107, 14, 29, 31, 41, 50, 51, 63, 69, 69, 72, 73, 82, 86, 97, 100, 105, 114, 129, 140, 147, 150, 159, 166, 173, 175, 181, 184, 192, 193, 195, 207, 208, 212, 218, 235, 238, 241, 248, 248, 262, 265, 288, 292, 316, 321, 322, 334, 343, 355, 380, 387, 432, 434, 444, 458, 471, 482, 483, 529, 531, 543, 553, 556, 561], "ζ = 5/12*": [-128, -122, 24, 34, 39, 40, 57, 61, 65, 67, 70, 72, 76, 81, 89, 95, 108, 109, 118, 122, 143, 143, 151, 155, 172, 176, 177, 180, 188, 192, 193, 194, 209, 211, 217, 219, 235, 236, 243, 245, 263, 264, 286, 292, 295, 310, 318, 320, 339, 348, 354, 376, 401, 420, 436, 439, 457, 462, 475, 479, 532, 533, 545, 549, 556, 558], "ζ = 1/2": [-126, -126, 29, 29, 40, 40, 60, 60, 67, 67, 71, 71, 79, 79, 92, 92, 111, 111, 119, 119, 143, 143, 152, 152, 175, 175, 178, 178, 190, 190, 194, 194, 210, 210, 219, 219, 236, 236, 244, 244, 264, 264, 290, 290, 304, 304, 319, 319, 344, 344, 366, 366, 409, 409, 437, 437, 458, 458, 477, 477, 532, 532, 547, 547, 557, 557]}, "(0, 0, ζ)": {"ζ = 0": [-95, -88, -82, 0, 0, 0, 29, 57, 61, 66, 71, 72, 73, 78, 92, 94, 95, 100, 119, 129, 135, 140, 153, 162, 163, 165, 168, 178, 183, 190, 194, 196, 197, 205, 212, 215, 226, 233, 240, 245, 251, 260, 264, 286, 292, 314, 328, 330, 334, 339, 356, 375, 379, 432, 434, 451, 458, 470, 484, 510, 520, 527, 541, 556, 558, 564], "ζ = 5/24*": [-125, -87, 13, 15, 21, 35, 50, 61, 61, 65, 69, 72, 77, 86, 92, 99, 100, 114, 117, 132, 139, 144, 151, 163, 163, 165, 172, 180, 182, 190, 194, 194, 201, 204, 210, 213, 228, 234, 239, 245, 261, 261, 266, 287, 292, 316, 325, 330, 334, 341, 355, 374, 377, 430, 436, 450, 452, 463, 479, 516, 521, 528, 543, 556, 557, 563], "ζ = 1/4*": [-125, -89, 16, 18, 25, 37, 49, 60, 60, 65, 69, 69, 78, 87, 92, 100, 103, 113, 122, 134, 138, 147, 150, 163, 163, 165, 173, 181, 183, 190, 193, 195, 203, 203, 209, 213, 229, 234, 238, 244, 262, 263, 269, 288, 292, 317, 324, 330, 334, 342, 355, 374, 377, 428, 437, 449, 450, 459, 481, 515, 523, 528, 545, 556, 557, 562], "ζ = 1/2": [-108, -108, 35, 35, 36, 36, 48, 48, 55, 55, 68, 68, 86, 86, 95, 95, 113, 113, 132, 132, 143, 143, 159, 159, 166, 166, 174, 174, 189, 189, 196, 196, 206, 206, 211, 211, 234, 234, 241, 241, 264, 264, 289, 289, 315, 315, 329, 329, 344, 344, 366, 366, 380, 380, 440, 440, 450, 450, 500, 500, 528, 528, 555, 555, 557, 557]}}, "density_of_states": {"bin_width_cm-1": 40, "percent_of_modes": [3, 12, 9, 9, 14, 8, 7, 5, 7, 3, 1, 6, 3, 8, 1], "percent_imaginary": 3.3}, "mean_frequency_cm-1": null, "zero_point_energy_meV_per_atom": null, "vibrational_entropy_J_per_K_mol_atoms": null, "isochoric_heat_capacity_J_per_K_mol_atoms": null}, "structure": {"cell": {"a": 5.565, "b": 5.472, "c": 10.84, "beta": 107.72}, "sites": [["Fe", "2a", 0, 0, 0], ["Au", "4e", 0.3737, 0.2113, 0.3308], ["F", "4e", 0.0729, 0.1066, 0.1795], ["F", "4e", 0.1614, 0.2124, 0.4534], ["F", "4e", 0.3144, 0.6793, 0.5259], ["F", "4e", 0.4228, 0.7072, 0.2864]], "relaxed_in": "r²SCAN+U (U = 2.5 eV on Fe)", "starting_structure": "a guess, made by putting other elements into another crystal's structure, and relaxing or resizing it with learned potentials"}, "ground_state": {"method": "r²SCAN+U", "program": "our DFT code", "energy_above_hull_meV_per_atom": 79, "magnetic_order": "ferromagnetic"}, "notes_on_the_results": {"notes": ["The imaginary modes weren't calculated again with more k-points, although too few can make one where the bands are steep.", "There are imaginary modes at 8 of the 8 wavevectors that were calculated. The lowest calculated mode is 126i cm⁻¹ at q = (1/2, 1/2, 1/2). It has 84% of its kinetic energy on F. F moves furthest. So the crystal, as calculated, would distort at 0 K, unless zero-point motion prevents it. Heat can make such a structure stable, which harmonic phonons can't show. The interpolation between the waves goes down to 163i cm⁻¹, which may be its own error.", "The sums over the modes don't count as values, since they need every mode to be real. With every imaginary mode, which is 3.3% of all, taken as a real one of the same size, the sums over the zone give a mean frequency of 241 cm⁻¹, a zero-point energy of 44.8 meV per atom, and at 298 K an entropy of 29.3 and a heat capacity of 21.7 J/(K·mol of atoms).", "It's calculated as a metal, without LO–TO splitting, so if the real crystal has a gap, the top of each band of modes may be too low.", "The forces are those of its calculated ferromagnetic order at 0 K.", "The dispersion's lines are in the reciprocal axes of the conventional cell, and run from Γ up to the wave that doubles the primitive cell. A point with * is interpolated, which is least sure for the lowest branches, and can make a real mode imaginary. A mode with * that lies below the lowest calculated one may be the interpolation's own error. Here the interpolation may well make the lowest modes too soft.", "The remaining notes are on the crystal's structure and ground state.", "The ground state's Fermi level lies about 0.4 eV above a gap of about 1.0 eV, with 2 electrons between them for every 22 atoms.", "The crystal comes out as a metal with its U, which suits insulators: a U favours moments, and an order of charges or orbitals that would open a gap can be missed."]}, "run_times": {"this_property": ["Our DFT code, r²SCAN+U single point, 159 runs (spin-polarised): from 36 s (22 atoms, 192 k-points) to 7.7 min (44 atoms, 96 k-points) on 16 vCPUs, summing to 8.2 h.", "phonopy, phonon spectrum and thermal properties from given force constants (22 atoms): 3 s on 4 vCPUs (AMD EPYC).", "phonopy, phonon density of states from given force constants (22 atoms): 2 s on 4 vCPUs (AMD EPYC).", "phonopy, phonon dispersion from given force constants (22 atoms): 2 s on 4 vCPUs (AMD EPYC).", "Together these used 131 vCPU-hours."]}}